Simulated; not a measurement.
{"formula": "Y2Ga3Ge", "space_group": "Pmm2", "property": "phonon-limited electrical resistivity", "method": {"name": "An attempt at harmonic phonons and their coupling to the electrons by linear response in r²SCAN, without spin–orbit coupling", "program": "dft", "known_error": "In our tests, several metals that have been made had an imaginary phonon in PBEsol, and of the 48 that didn't, three had one in r²SCAN."}, "values": {"resistivity_300K_microohm_cm": null}, "structure": {"cell": {"a": 4.111, "b": 4.164, "c": 7.204}, "sites": [["Y", "1a", 0, 0, 0], ["Y", "1b", 0, 0.5, 0.4944], ["Ga", "1c", 0.5, 0, 0.3353], ["Ga", "1c", 0.5, 0, 0.6672], ["Ga", "1d", 0.5, 0.5, 0.8262], ["Ge", "1d", 0.5, 0.5, 0.1613]], "relaxed_in": "r²SCAN", "starting_structure": "a calculated one, made by putting other elements into a structure from the Materials Project or the Crystallography Open Database and relaxing it with the learned potential PET-OMat"}, "ground_state": {"method": "r²SCAN", "program": "dft", "energy_above_hull_meV_per_atom": 0, "magnetic_order": "none"}, "notes_on_the_results": {"notes": ["No value is given. In r²SCAN it has an imaginary harmonic phonon, of 5.9i meV at Γ. The crystal may distort, or be held by its atoms' own motion, or the functional may be wrong. In that phonon, Ga has 77% of the atoms' mean square displacement and Ge 23%. That displacement is 100% along a. Of the mean square motion between Ga and its nearest neighbours (Ge and Ga), nearly all is across the bonds."]}, "run_times": {"this_property": ["r²SCAN single point, 2 runs (6 atoms): 6 s (72 k-points) and 16 s (720 k-points) on 4 vCPUs (Intel Xeon).", "r²SCAN relaxation (6 atoms, 300 k-points, 4 steps): 15 s on 4 vCPUs (Intel Xeon).", "r²SCAN DFPT electron–phonon coupling with its ground state, Boltzmann resistivity and Eliashberg equations, stopped early after an imaginary phonon (6 atoms, 324 k-points, 12-point q-mesh): 3.1 min on 60 vCPUs (Intel Xeon).", "Together these used 3.2 vCPU-hours."]}}